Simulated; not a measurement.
{"formula": "CaSeO4", "space_group": "P2_1/c", "property": "Bader charges", "method": {"name": "r²SCAN, with Bader's analysis of the density", "program": "our DFT code", "known_error": "In our tests on over 100 crystals, our DFT code's and VASP's mean charges of an element differed by 0.01 e in the median, and by about 0.3 e at most, in perchlorates, where our DFT code's match a calculation with all the electrons."}, "notes": ["A Bader charge is not an oxidation state: in a salt it's usually smaller, and in an alloy it also counts how the atoms share the space.", "Our own script averages the atoms' charges, and gives any maximum of the density on a bond between two like atoms of a non-metal or metalloid to those atoms.", "The remaining notes are on the crystal's structure and ground state.", "A crystal with this formula and space group has been made, but this one began from another, predicted structure, and needn't have the same arrangement of atoms.", "The gap in r²SCAN is typically 20 to 30% too narrow, by our tests."], "caution": "The crystal's structure or ground state is in some doubt; see the notes after the results.", "values": {"mean_charges_e": {"Ca": 1.68, "Se": 2.99, "O": -1.17}, "mean_basin_volumes_Å3": {"Ca": 12.2, "Se": 8.0, "O": 16.3}}, "structure": {"cell": {"a": 6.901, "b": 6.005, "c": 9.687, "beta": 121.35}, "sites": [["Ca", "4e", 0.1967, 0.1382, 0.3628], ["Se", "4e", 0.2308, 0.7012, 0.5545], ["O", "4e", 0.0026, 0.6875, 0.8949], ["O", "4e", 0.1754, 0.687, 0.7001], ["O", "4e", 0.2953, 0.0402, 0.0143], ["O", "4e", 0.4317, 0.6151, 0.0958]], "relaxed_in": "r²SCAN", "starting_structure": "a calculated one from the Alexandria database"}, "ground_state": {"method": "r²SCAN", "program": "our DFT code", "energy_above_hull_meV_per_atom": 31, "magnetic_order": "none"}, "notes_on_the_results": {"notes": ["The remaining notes are on the crystal's structure and ground state.", "The crystal lies 31 meV per atom above another structure of this formula, one from the Materials Project in space group Cmce."]}, "run_times": {"this_property": ["Our DFT code, r²SCAN single point with Bader charges (24 atoms, 120 k-points): 22 s on 16 vCPUs (Intel Xeon)."]}}